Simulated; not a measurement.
{"formula": "Ba2ZnMoO6", "space_group": "Fm-3m", "property": "lattice thermal conductivity", "of": {"temperature_K": 300}, "method": {"name": "the phonons' Boltzmann equation with three-phonon, four-phonon and isotope scattering, and wave-like tunnelling between branches, on forces from r²SCAN", "program": "The DFT code, phono3py 4.13 and FourPhonon 1.3, with our own scripts for the force constants", "known_error": "In our test of r²SCAN near 300 K on 44 crystals that are bonded in three dimensions, it lay typically 13% above single crystals' measured values and 50% above polycrystals', and one in ten was off by a factor of 2."}, "notes": ["The crystal is taken as perfectly ordered, and any mixing of its elements on one kind of site, as in a solid solution, would usually lower the conductivity, and greatly if their masses differ widely.", "The conductivity is a mean over directions, for the perfect lattice as it is at 0 K, whether or not that survives to this temperature.", "The force constants were fitted to the forces in 52 randomly displaced supercells, with Born charges found by perturbation theory with r²SCAN.", "The strongest bonds set the cubic forces' share, which says little of a loosely held atom.", "The carriers' medians are weighted by the heat that each mode carries, and that of the free path needn't be the product of the other two. These medians follow whichever modes still carry the heat, so more scattering can raise them.", "Branches are counted from the lowest at each wavevector.", "The phonons' mesh has 729 wavevectors, and a listed mode's share of the heat is that of all its equivalent wavevectors together. The modes nearest Γ also stand for the longer waves that the mesh misses, so their shares, and those of the lowest frequencies, depend on the mesh.", "Tunnelling between branches is in the conductivity, and is left out of the shares of the heat and of the medians.", "The grains' walls are taken to scatter every phonon.", "Wavevectors q are in the reciprocal axes of the conventional cell.", "The remaining notes are on the crystal's structure and ground state.", "The gap in r²SCAN is typically 20 to 30% too narrow, by our tests."], "structure": {"cell": {"a": 8.111}, "sites": [["Ba", "8c", 0.25, 0.25, 0.25], ["Zn", "4a", 0, 0, 0], ["Mo", "4b", 0.5, 0.5, 0.5], ["O", "24e", 0.2626, 0, 0]], "relaxed_in": "r²SCAN", "starting_structure": "a calculated one from the Materials Cloud three-dimensional crystals database, as copied in the data set Massive Atomic Diversity"}, "values": {"conductivity_W_per_m_K": 4.2, "isotopically_pure_conductivity_W_per_m_K": 4.2, "conductivity_in_100_nm_grains_W_per_m_K": 3.3, "frequency_below_which_heat_is_carried_in_100_nm_grains_cm-1": {"50%": 101, "90%": 354}, "percent_of_heat_by_the_lowest_three_branches_in_100_nm_grains": 48, "lattice_thermal_diffusivity_mm2_per_s": 1.6, "isochoric_heat_capacity_MJ_per_m3_K": 2.55, "heat_carriers": {"median_free_path_nm": 10, "median_speed_km_per_s": 2.8, "median_lifetime_ps": 4.3, "percent_of_heat_capacity_that_carries_half_the_heat": 1.7}, "frequency_below_which_heat_is_carried_cm-1": {"50%": 83, "90%": 258}, "percent_of_heat_by_frequency_cm-1": {"0 to 50": 34, "50 to 100": 25, "100 to 150": 12, "150 to 200": 11, "200 to 250": 7, "250 to 300": 2, "300 to 350": 0, "350 to 400": 3, "400 to 450": 3, "over 450": 3}, "percent_of_heat_by_branch": {"1": 15, "2": 19, "3": 24, "4": 3, "5": 2, "6": 2, "7 to 30": 34}, "modes_that_carry_the_most_heat": [{"branch": 3, "at": "q = (1/9, 1/9, 1/9)", "equivalent_wavevectors": 8, "frequency_cm-1": 49, "speed_km_per_s": 6.0, "lifetime_ps": 20, "percent_of_heat": 11.8}, {"branch": 3, "at": "q = (1/3, 1/9, 1/9)", "equivalent_wavevectors": 24, "frequency_cm-1": 83, "speed_km_per_s": 4.8, "lifetime_ps": 5.8, "percent_of_heat": 4.6}, {"branch": 2, "at": "q = (2/9, 0, 0)", "equivalent_wavevectors": 6, "frequency_cm-1": 33, "speed_km_per_s": 3.3, "lifetime_ps": 36, "percent_of_heat": 4.5}, {"branch": 1, "at": "q = (2/9, 0, 0)", "equivalent_wavevectors": 6, "frequency_cm-1": 33, "speed_km_per_s": 3.3, "lifetime_ps": 36, "percent_of_heat": 4.5}, {"branch": 3, "at": "q = (2/9, 2/9, 0)", "equivalent_wavevectors": 12, "frequency_cm-1": 74, "speed_km_per_s": 5.1, "lifetime_ps": 7.3, "percent_of_heat": 3.6}, {"branch": 2, "at": "q = (2/9, 2/9, 0)", "equivalent_wavevectors": 12, "frequency_cm-1": 45, "speed_km_per_s": 3.1, "lifetime_ps": 19, "percent_of_heat": 3.4}, {"branch": 2, "at": "q = (1/3, 1/9, 1/9)", "equivalent_wavevectors": 24, "frequency_cm-1": 49, "speed_km_per_s": 2.9, "lifetime_ps": 7.8, "percent_of_heat": 2.2}, {"branch": 3, "at": "q = (2/9, 2/9, 2/9)", "equivalent_wavevectors": 8, "frequency_cm-1": 91, "speed_km_per_s": 4.4, "lifetime_ps": 7.7, "percent_of_heat": 1.6}], "heat_capacity_weighted_anharmonic_linewidth_percent_of_frequency": 2.7, "cubic_forces_at_classical_thermal_displacements_percent_of_harmonic": 16, "four_phonon_percent_of_heat_carrying_phonons_scattering": 12, "tunnelling_percent_of_conductivity": 9}, "ground_state": {"method": "r²SCAN", "program": "dft", "energy_above_hull_meV_per_atom": 0, "magnetic_order": "none"}, "notes_on_the_results": {"notes": ["The conductivity would be 15% higher without four-phonon scattering, and 1% higher in the relaxation-time approximation.", "Our own correction for the longest sound waves, which phono3py's mesh samples poorly, gives 12% of the conductivity.", "Tunnelling isn't calculated again for the mean values without four-phonon scattering, with one isotope of each element and in grains, but is held at 0.36 W/(m K).", "By the fitted force constants, the lowest optical mode at Γ is 121 cm⁻¹, with 100% of its kinetic energy on Ba; and the lowest mode of the waves that double the cell, at L, is 79 cm⁻¹, moving the atoms mostly across the wavevector, with 70% of its kinetic energy on Ba, 18% on Mo and 12% on O.", "A separate calculation of its harmonic spectrum, by frozen waves, found no imaginary mode at its own wavevectors."]}, "run_times": {"this_property": ["Drawing of randomly displaced supercells: 1 s on 4 vCPUs (Intel Xeon).", "r²SCAN single point, 40 runs: from 14 s (30 atoms, 12 k-points) to 49 s (40 atoms, 12 k-points) on 4 vCPUs (AMD EPYC), summing to 18 min.", "r²SCAN single point, 16 runs (50 atoms): from 9 s to 12 s (both of those: 9 k-points) on 16 vCPUs (AMD EPYC), summing to 2.9 min.", "r²SCAN DFPT permittivity and Born charges with their ground state (10 atoms, 5×5×5 k-mesh, further k-points of its own for the field's response): 23 s on 4 vCPUs (AMD EPYC).", "phono3py and FourPhonon, phonon Boltzmann transport with three-phonon scattering and randomly sampled four-phonon processes, after a fit of force constants to given forces (10 atoms, 729 three-phonon q-points): 59 s on 16 vCPUs (AMD EPYC).", "Together these used 2.2 vCPU-hours."]}}